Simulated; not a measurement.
{"formula": "Ba4IrAg", "space_group": "C2/c", "property": "orbital make-up of the electronic states", "method": {"name": "r²SCAN, with Löwdin's projections of the states", "program": "our DFT code", "known_error": "In our tests on 61 crystals, our DFT code and VASP agreed within 0.05 eV on a centre and 1 point on a share nine times in ten, but another choice of orbitals often changes a share by 10 to 60% of itself, and typically moves a centre by 0.1 eV, or by 0.3 for an early metal's d and 0.7 for a metal's p."}, "notes": ["Our DFT code projects the states on free atoms' orbitals, made orthogonal by Löwdin's method, and our own script averages over energy, so counts and shares are approximate.", "A shell's centre is the mean energy of the middle 80% of its filled states, over all its element's atoms, and its marks are the means around their 10% and 90% points. Its count includes its share of the bonds, so a formally empty shell has one too.", "Energies are from the Fermi level, and states are counted down to −12 eV, or −17 for Ba 5p. A shell may have gaps between its marks, so its centre is a mean and needn't be a level. Weight in a distant band can pull a mark far out, and the centre too.", "Densities of states are of both spins, and are converged to about 5%, except beside narrow peaks and in dips. Those at the Fermi level are averaged over about 0.1 eV, so beside a steep edge they take in its tail.", "The rest of the states lies in shells that aren't named, such as most elements' outer s, or in no orbital, as between the atoms. Most metals' empty p shells aren't projected on, so their neighbours' counts and shares take in part of that weight.", "The empty d shell of Ba is projected on for the shares, and not for the counts.", "The d shell of Ba is wide enough to take in part of the neighbours' states, so its weight at the Fermi level can be too high.", "These states are calculated without spin–orbit coupling, which would split Ba 5p and Ir 5d."], "structure": {"cell": {"a": 10.238, "b": 16.432, "c": 7.79, "beta": 128.11}, "sites": [["Ba", "8f", 0.166, 0.2112, 0.174], ["Ba", "8f", 0.2359, 0.0354, 0.7287], ["Ir", "4e", 0, 0.0901, 0.25], ["Ag", "4e", 0, 0.6262, 0.25]], "relaxed_in": "r²SCAN", "starting_structure": "a calculated one from the Alexandria database"}, "values": {"filled_shells": {"Ba 5p": {"electrons_per_atom": 6.0, "centre_eV": -14.25, "lower_mark_eV": -14.6, "upper_mark_eV": -13.9}, "Ir 5d": {"electrons_per_atom": 8.9, "centre_eV": -1.98, "lower_mark_eV": -2.2, "upper_mark_eV": -1.8}, "Ag 4d": {"electrons_per_atom": 9.9, "centre_eV": -4.92, "lower_mark_eV": -5.0, "upper_mark_eV": -4.9}}, "states_at_the_fermi_level_per_eV_per_atom": 0.39, "mean_states_per_eV_per_atom_in_ranges_from_the_fermi_level": {"−1.5 to 0 eV": 0.44, "−0.3 to 0 eV": 0.53, "0 to 0.3 eV": 0.7, "0 to 1.5 eV": 1.13}, "shares_at_the_fermi_level_percent": {"Ba 5d": 68, "Ir 5d": 4, "the rest": 28}, "states_at_the_fermi_level_per_eV_per_atom_of_its_element": {"Ba 5d": 0.4, "Ir 5d": 0.091, "Ag 4d": 0.012}}, "ground_state": {"method": "r²SCAN", "program": "our DFT code", "energy_above_hull_meV_per_atom": 38, "magnetic_order": "none"}, "notes_on_the_results": {"notes": ["Within 1.5 eV of the Fermi level the density of states, per eV and atom and averaged over about 0.1 eV, is highest (1.37) at +0.85 eV. Unaveraged, it is under 0.002, as in a gap or a very light band, from about −1.63 to −1.08 eV."]}, "run_times": {"this_property": ["Our DFT code, r²SCAN single point with density of states, 2 runs (12 atoms, 5×5×5 k-mesh, 10×10×10 k-mesh for the density of states): 91 to 93 s each on 16 vCPUs (AMD EPYC).", "Of these, the runs added for the analysis of the shells (methods run: r²SCAN) used 24 vCPU-minutes.", "Of these, the runs added for the analysis of the Fermi level (methods run: r²SCAN) used 25 vCPU-minutes.", "A calculation may also rest on runs that weren't added for it."]}}